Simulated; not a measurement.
{"formula": "Mo2FeNi3", "space_group": "P6_3/mmc", "property": "magnetocrystalline anisotropy and orbital moments", "method": {"name": "r²SCAN with spin–orbit coupling, in the projected form, by second variation, summed by tetrahedra", "program": "dft", "known_error": "On 20 ferromagnetic metals in our tests, given their measured structures and orders, it had the measured easy direction for 16 and the anisotropy constant within a factor of two for 10, but another order can reverse its sign. r²SCAN has no unique form for spins that can tilt. On 60 random magnets with small cells, in the DFT code but with smearing, older PAW data and coarser k-meshes, the spin–orbit part in its multicollinear form, which we trust less, differed from the projected form's by a median of 21%, and had the other sign for 6. In the projected form, second variation came within 10% of self-consistent runs for 56 of the 58 of those that had both."}, "notes": ["The anisotropy is for 0 K, and includes the dipolar energy. We haven't tested the orbital moments against measurements.", "The remaining notes are on the crystal's structure and ground state.", "r²SCAN puts the magnetic metals Cr, Fe and Co too low in energy beside many of their compounds, so one that has been made can seem unstable, most of all where that element is among its competing phases.", "r²SCAN can give a metal moments that are too large, or that the real one lacks, and can choose the wrong order."], "structure": {"cell": {"a": 4.773, "c": 7.511}, "sites": [["Mo", "4f", "1/3", "2/3", 0.0693], ["Fe", "2a", 0, 0, 0], ["Ni", "6h", 0.8286, 0.6572, 0.25]], "relaxed_in": "r²SCAN", "starting_structure": "a calculated one from the Alexandria database"}, "values": {"anisotropy_constant_MJ_per_m3": -1.7, "anisotropy_energy_meV_per_magnetic_atom": -0.2, "easy_plane_at_right_angles_to": "c", "direction_is_clear_of_the_k_point_error": true, "field_that_turns_it_out_of_the_plane_T": 4.7, "spin_magnetisation_T": 0.91, "orbital_moments_μB": {"spins along c": {"Mo": -0.017, "Fe": 0.048, "Ni": 0.041}, "spins along a": {"Mo": -0.008, "Fe": 0.05, "Ni": 0.041}}}, "ground_state": {"method": "r²SCAN", "program": "dft", "energy_above_hull_meV_per_atom": 84, "magnetic_order": "ferromagnetic"}, "notes_on_the_results": {"notes": ["Spin–orbit coupling is added to the collinear state by second variation. In r²SCAN the spin moments within atomic spheres are Mo 0.33, Fe 2.99, Ni 0.80 μB. The magnetic atoms are taken to be those of Fe and Ni.", "The spins lie in the plane at right angles to c. Along c they cost 0.197 meV per magnetic atom more, so K = −1.70 MJ/m³, to within about 0.05 from the k-points and how they are summed.", "In meV per magnetic atom, the energy along a less that along c is made of −0.220 from spin–orbit coupling in second variation with smearing, +0.012 from removing the smearing and +0.011 from the dipolar fields between the atoms (without a sample's shape). Half the change in each element's spin–orbit energy is Mo −0.010, Fe −0.106, Ni −0.099. That splits what two elements cause together equally between them, and would add up to the first part if second order were exact.", "Orbital moments are means over a site's atoms, projected on orthogonalised (Löwdin) atomic orbitals, in second variation, and positive where parallel to the atom's spin.", "As a magnet it has no easy axis, and so no magnetic hardness.", "The dipolar part is summed over the spin density of the run without spin–orbit coupling. It leaves out each atom's field on itself, taking an atom to be all the points that lie nearest to it. With touching spheres as the atoms, it would be +0.010 meV per magnetic atom, in place of +0.011.", "In its projected form, r²SCAN sees the spin density only along the direction that is being tested, so a tilt of the spins away from that direction has no exchange field.", "The finest k-mesh has 2,560 points. The directions' energies are summed on it by tetrahedra, which have no smearing but converge more slowly with the k-mesh. The density, the spin and orbital moments and the elements' shares have a Gaussian smearing of 0.1 eV. The PAW data and the cutoff, of 561 eV, are the defaults of the DFT code."]}, "run_times": {"this_property": ["r²SCAN single point (12 atoms, 320 k-points, spin-polarised): 26 s on 4 vCPUs (Intel Xeon).", "NumPy and SciPy, dipolar sum over the spin density: 8 s on 4 vCPUs (Intel Xeon).", "r²SCAN single point with force-theorem magnetic anisotropy, continued from the converged state (12 atoms, 320 k-points, 2,560-point k-mesh for the non-self-consistent bands, spin-polarised): 4.6 min on 4 vCPUs (Intel Xeon).", "Together these used 21 vCPU-minutes."]}}